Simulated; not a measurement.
{"formula": "FeTe2", "space_group": "Pnnm", "property": "spin–orbit splittings at the band edges", "method": {"name": "r²SCAN with spin–orbit coupling", "program": "dft", "known_error": "In our tests on 11 semiconductors with no atom heavier than tellurium, r²SCAN's split-off energies were typically 5% under the measured ones (in Carrier and Wei, arXiv:cond-mat/0403409), while its gaps are usually too narrow, and its spin splittings have had only one test against measurement (Sakano et al., arXiv:1205.3005)."}, "notes": ["The bands, and so the gap, were made self-consistent with spin–orbit coupling, with no atom moved.", "The crystal has an inversion, which with time reversal keeps every level twofold, so no band's spins are split.", "Coordinates of k are in the reciprocal axes of the conventional cell."], "caution": "The crystal's structure or ground state is in some doubt; see the notes after the results.", "structure": {"cell": {"a": 5.246, "b": 6.246, "c": 3.88}, "sites": [["Fe", "2a", 0, 0, 0], ["Te", "4g", 0.2242, 0.363, 0]], "relaxed_in": "r²SCAN", "starting_structure": "a calculated one from the Materials Project"}, "values": {"r²SCAN_gap_without_the_coupling_eV": 0.43, "r²SCAN_gap_with_the_coupling_eV": 0.4, "valence_top_at": "near k = (0.32, 0, 0)", "conduction_bottom_at": "zone-boundary point k = (0, 0.5, 0.5)", "valence_spin_splitting_meV": 0, "valence_spin_splitting_coefficient_α_eV_Å": 0, "conduction_spin_splitting_meV": 0, "conduction_spin_splitting_coefficient_α_eV_Å": 0}, "measured": ["Measured: band gap 0.92 eV (thermal gap).", "Measured: band gap 0.92 eV (marcasite, polycrystal, thermal gap, from data above 600 K)."], "ground_state": {"method": "r²SCAN", "program": "dft", "energy_above_hull_meV_per_atom": 25, "magnetic_order": "none"}, "notes_on_the_results": {"notes": ["Without the coupling, neither edge is a threefold level that lies clear of the other bands, so no split-off energy is given.", "The remaining notes are on the crystal's structure and ground state.", "In r²SCAN, a gap as narrow as this crystal's is often half the real one, or less."]}, "run_times": {"this_property": ["r²SCAN+SOC single point with band energies (6 atoms, 120 k-points, with a search for the band edges): 52 s on 16 vCPUs (AMD EPYC)."]}}